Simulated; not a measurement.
{"property": "core-level binding energies and their shifts (XPS)", "surface": "α-cristobalite SiO₂(101) with 4.9 single silanols per nm²", "species": "GaF3 (gallium trifluoride), adsorbed whole. Its Ga is bonded to 1 O of the surface. It accepts 2 hydrogen bonds.", "structure_from": "r²SCAN+rVV10 in our DFT code relaxed it, after a search with a learned potential. It's the lowest structure found in which the adsorbate stays whole, and its reactions, which may lead lower, weren't searched for. In that functional it lies at -1.73 eV from the clean slab and the free adsorbate.", "series": ["Core levels after adsorption of compounds of Ga on α-cristobalite SiO₂(101) with 4.9 single silanols per nm², changing the ligands", "Core levels after adsorption of the compounds MF3 on α-cristobalite SiO₂(101) with 4.9 single silanols per nm², changing the central atom M", "Core levels after adsorption of GaF3 on the metals, nitrides and oxides that meet in selective deposition, changing the surface"], "slab": "The slab was cut from the bulk crystal, with two sheets of tetrahedra. Its lowest layers are held at the bulk's places, and their cut bonds are capped with H. Its top was annealed with the learned potential PET-MAD-S 1.6, and r²SCAN+rVV10 then chose among several forms. Here its cell has 64 O, 32 Si, 16 H, Ga and 3 F in all, on 1.63 nm², which makes 0.61 of the added species per nm².", "definition": "A binding energy is the energy that takes one electron out of that atom's core shell, with the other electrons relaxed and the nuclei held, as in the main line of an X-ray photoelectron spectrum (XPS). It counts from the clean face's vacuum level, with the substrate's own lines held where they are on the clean face, as spectra are aligned in practice. A measured spectrum counts from the sample's Fermi level, and so lies several eV lower, so it's the distances between the lines here, the substrate's included, that compare with one. A shift is this line less the other, so that a positive one is a higher binding energy. Its initial-state part is the change in the depth of the shell's Kohn–Sham level without a hole, and its final-state part is the rest, which is negative where the hole is better screened. Satellites, multiplets and vibrations are left out.", "method": "Plane-wave PAW DFT in VASP 6.6.1, in r²SCAN, HSE06 and PBEsol, all on that one structure, with a cutoff of 450 eV, real-space projectors, Gaussian smearing of 0.05 eV, the Γ point, and the Coulomb kernel cut off across the vacuum. The PAW files are O, Si_GW, H, Ga_d and F. Each energy is the difference of two self-consistent total energies, with and without the hole (ΔSCF). The hole is spherical and has no spin, and the rest of the core is frozen. The runs have no spin. The electron leaves the slab. Our own classical correction turns the thin slab, with a hole in every cell, into a thick solid with one hole. It treats the hole as a charge in a layered dielectric (after Komsa and Pasquarello, Phys. Rev. Lett. 110, 095505, 2013), whose permittivity is the slab's own answer to a field in r²SCAN. With a hole the bands' fillings are held, with few or no empty bands, so VASP's warnings of too few bands and of their order are expected. The energy is minimised until a step gains under 3 meV, or for at most 16 steps (twice, if those still gain over 30), in PBEsol from the ground state's orbitals, and then in each other functional from the last one's. That aims at the state which grows out of the ground state, though where the hole pulls an empty level down, electrons can drift into it. Charges are Bader's, from critic2, and count the hole's own. They're only a rough guide to a shift, since a hole makes its atom's basin swell, and the border between two atoms of one element moves easily. So a species' gain of Bader electrons overstates what the hole draws from the slab, most of all where its atom is bonded to the surface. A bond here is a distance within about 0.4 Å of the sum of two covalent radii.", "scale": "The calculation gives only differences, so each functional is made to match one measured line of each element, which no shift depends on: Ga 2p3/2 at 1116.4 eV from the Fermi level in gallium (as given by the X-Ray Data Booklet), with HSE06 made to match r²SCAN on GaMe3 gas instead; F 1s at 694.31 eV in HF gas (as given by Beach, 1985); O 1s at 539.9 eV in H2O gas (as given by Ozaki et al., 2016); Si 2p3/2 at 107.1 eV in SiH4 gas (our estimate from the 107.3 eV that Ozaki et al., 2016 give for Si 2p, which we take for the doublet's centre). ", "known_errors": "Our lab check was on OH, water and small molecules on oxides, half of them on TiO₂. r²SCAN missed 14 measured shifts between two lines of one element in one sample by 0.30 eV on average, or 11% of their mean size (HSE06 by 0.31 eV and PBEsol by 0.29 eV), and by 1.1 at most, and had the right sign in 14 of the 14 of 0.2 eV or more. It missed 4 distances between lines of unlike elements by 0.34 eV on average, or 0.16% (HSE06 by 0.26 eV and PBEsol by 0.53 eV), and by 0.5 at most. That met our own marks. It had no case like this one, with such a species on this sort of substrate, so these values' errors may be larger. The scale of Ga is set in a metallic crystal, and carries over to other materials less well. On such scales r²SCAN's binding energies of gases were off from measurements by -0.1 to +0.1 eV for Sn, -1.2 to -0.3 eV for Ti, -1.1 to -0.3 eV for Cr, +0.3 to +0.4 eV for Fe and +0.2 to +0.9 eV for Co (at most 0.3%), and no other element was tested. A distance between such a line and another element's has that error too, and shifts between like compounds should be surer. On the molecules by which we chose the PAW files, r²SCAN's shifts differed on average from those of all-electron PySCF, whose whole core relaxes, by 0.04 eV for Ga (2%; 4 molecules; 0.29 eV in the final-state part alone), 0.03 eV for F (3%; 8 molecules; 0.01 eV in the final-state part alone), 0.03 eV for O (2%; 8 molecules; 0.05 eV in the final-state part alone) and 0.18 eV for Si (7%; 6 molecules; 0.11 eV in the final-state part alone). In tests on a few insulators and semiconductors, a line moved by 0.03 eV on average and 0.16 at most with the holes twice as far apart, at the same coverage (21 holes, in PBEsol); by 0.03 eV on average and 0.10 at most with a thicker slab (9 holes, in PBEsol); by 0.01 eV on average and 0.08 at most with a finer k-mesh (15 holes, in PBEsol); by 0.03 eV on average and 0.13 at most with a cutoff of 600 eV and exact projectors (9 holes, in r²SCAN). Between our thin slabs of one compound, the distance of the substrate's own lines from each other varies by up to about 0.4 eV (0.7 in SrTiO₃). No shift of a surface species from a free molecule was checked against measurements, and such a one also has the error of the face's vacuum level. The lines are for this coverage, and include the field of the species in the other cells. In three PBEsol tests outside metals, a quarter of the coverage moved a line by 0.14 to 0.37 eV, or 14 to 27% of the species' change to the vacuum level. A line also depends on its structure: bonds 0.02 Å shorter moved one molecule's Hf 4f by 0.22 eV.", "substrate": {"about": "Its own lines are of a hole on one atom near the clean slab's middle, which is only 4 Å under its outermost atoms, moved by their initial-state shifts to the mean of that element's atoms there.", "binding_energy_eV": {"Si 2p3/2": {"r²SCAN": 108.64, "HSE06": 108.69, "PBEsol": 108.4}, "O 1s": {"r²SCAN": 537.97, "HSE06": 537.95, "PBEsol": 537.94}}, "electronic_permittivity_in_the_slab's_middle_in_r²SCAN": 2.2, "change_of_the_vacuum_level_from_the_clean_face's_in_r²SCAN_eV": 0.48}, "lines": [{"line": "Ga 2p3/2", "atom": "Ga1", "which_is": "Ga in GaF3, bonded to 3 F, and to O of the surface", "atoms_like_it_with_itself": 1, "bond_lengths_ang": {"F": [1.73, 1.76, 1.76], "surface O": [1.97]}, "height_over_the_clean_face's_outermost_heavy_atom_ang": 1.6, "binding_energy_eV": {"r²SCAN": 1124.87, "HSE06": 1125.04, "PBEsol": 1124.63}, "shifts": [{"from": "free GaF3's Ga bonded to 3 F", "eV": {"r²SCAN": -2.24, "HSE06": -2.23, "PBEsol": -2.26}, "initial-state_part_in_r²SCAN_eV": -1.23, "final-state_part_in_r²SCAN_eV": -1.01}], "in_r²SCAN": {"bader_charge_without_and_with_the_hole_e": [2.06, 2.53], "species'_gain_of_bader_electrons_with_the_hole": 0.17, "correction_for_the_hole's_images_already_included_eV": 2.23}}, {"line": "F 1s", "atom": "F2", "which_is": "F in GaF3, bonded to Ga", "atoms_like_it_with_itself": 1, "bond_lengths_ang": {"Ga": [1.73]}, "height_over_the_clean_face's_outermost_heavy_atom_ang": 2.8, "binding_energy_eV": {"r²SCAN": 690.89, "HSE06": 690.86, "PBEsol": 690.91}, "shifts": [{"from": "free GaF3's F bonded to Ga", "eV": {"r²SCAN": -1.88, "HSE06": -1.89, "PBEsol": -1.91}, "initial-state_part_in_r²SCAN_eV": -1.23, "final-state_part_in_r²SCAN_eV": -0.65}], "in_r²SCAN": {"bader_charge_without_and_with_the_hole_e": [-0.7, 0.06], "species'_gain_of_bader_electrons_with_the_hole": 0.1, "correction_for_the_hole's_images_already_included_eV": 2.33}}, {"line": "F 1s", "atom": "F3", "which_is": "F in GaF3, bonded to Ga", "atoms_like_it_with_itself": 2, "bond_lengths_ang": {"Ga": [1.76]}, "hydrogen_bonds": ["accepted from O, 1.73 Å from the H"], "height_over_the_clean_face's_outermost_heavy_atom_ang": 1.7, "binding_energy_eV": {"r²SCAN": 691.21, "HSE06": 691.17, "PBEsol": 691.22}, "shifts": [{"from": "free GaF3's F bonded to Ga", "eV": {"r²SCAN": -1.56, "HSE06": -1.58, "PBEsol": -1.61}, "initial-state_part_in_r²SCAN_eV": -0.7, "final-state_part_in_r²SCAN_eV": -0.86}], "in_r²SCAN": {"bader_charge_without_and_with_the_hole_e": [-0.73, 0.04], "species'_gain_of_bader_electrons_with_the_hole": 0.12, "correction_for_the_hole's_images_already_included_eV": 2.23}}, {"line": "O 1s", "atom": "O4", "which_is": "surface O bonded to H and Si, and to Ga of the species", "atoms_like_it_with_itself": 1, "bond_lengths_ang": {"H": [0.98], "Si": [1.69], "species Ga": [1.97]}, "hydrogen_bonds": ["donated to O, 2.15 Å from the H"], "height_over_the_clean_face's_outermost_heavy_atom_ang": 0.0, "binding_energy_eV": {"r²SCAN": 540.21, "HSE06": 540.24, "PBEsol": 540.08}, "shifts": [{"from": "the substrate's own line", "eV": {"r²SCAN": 2.24, "HSE06": 2.28, "PBEsol": 2.14}, "initial-state_part_in_r²SCAN_eV": 1.96, "final-state_part_in_r²SCAN_eV": 0.28}], "in_r²SCAN": {"bader_charge_without_and_with_the_hole_e": [-1.46, -0.89], "correction_for_the_hole's_images_already_included_eV": 2.06}}], "agreement_of_the_functionals": {"shifts_whose_sign_they_agree_on": 4, "shifts_whose_sign_they_disagree_on": 0, "their_mean_span": "0.07 eV, or 3% of the shifts' mean size"}, "clean_face's_top_atoms'_binding_energies_in_r²SCAN_eV": ["O bonded to H and Si, 0.3 Å deep: 538.52", "O bonded to 2 Si, 1.3 Å deep: 538.13", "O bonded to 2 Si, 1.9 Å deep: 538.04", "O bonded to 2 Si, 2.9 Å deep: 537.98"], "structure": {"about": "In Å, with z along the outward normal. The atoms with lines are numbered, and the rest of the species and the slab's nearest atoms follow.", "cell_ang": [[12.857, 0.0, 0.0], [-2.052, 12.692, 0.0], [0.0, 0.0, 21.0]], "atoms": ["Ga1 0.00 0.00 0.00", "F2 1.22 0.04 1.22", "F3 -1.16 -1.32 0.10", "O4 0.94 -0.53 -1.64", "F -0.73 1.54 -0.45", "H 1.02 -1.51 -1.72", "Si 1.16 0.29 -3.11", "H -2.29 -1.07 -1.19", "H -2.21 2.32 -1.09", "O 1.35 -0.88 -4.18", "O -2.64 -0.62 -1.97", "O -0.18 1.11 -3.39", "O 2.43 1.26 -2.96", "O -2.90 2.85 -1.53", "O 1.27 -3.62 -2.03", "H 2.13 -3.75 -1.60", "O 3.54 -2.03 -3.40", "Si 2.40 -2.06 -4.54"]}, "run_times": ["the ground state of a slab in VASP, in PBEsol and then r²SCAN and then HSE06, with its answer to a field (116 atoms): 829 s on 16 vCPUs (Intel Xeon).", "a core hole of a slab in VASP, in PBEsol and then r²SCAN and then HSE06, 4 runs (116 atoms): 456 to 845 s each on 16 vCPUs (AMD EPYC, Intel Xeon)."]}